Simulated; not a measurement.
{"formula": "PrAs", "space_group": "P4/mmm", "property": "optical response and colour of a metal", "method": {"name": "r²SCAN+rVV10", "program": "our DFT code", "known_error": "In our tests on 21 metals, its reflectance near 633 nm missed the measured one by 4 percentage points in the median, but by 19 to 28 in copper, TiN and AuAl₂, and in an earlier test by 38 in VN."}, "notes": ["The spectrum is that of independent particles, without local fields or spin–orbit coupling. The free electrons' damping isn't calculated, but taken as 0.1 eV. The transitions between bands are smeared by 0.1 eV, and their lifetimes, which would smooth peaks and dips, are left out.", "A reflectance is a flat surface's at normal incidence, and the colour is that of its mirror reflection in daylight. They and ε are means over polarisations. The film is free-standing and has that mean ε, and the sunlight is AM1.5G. The sphere is far smaller than the wavelength, and a value for a range is a mean over photon energy. The dip is the lowest clear local minimum from 390 to 750 nm, and its place is only rough.", "The 4f electrons of Pr are held in the core, so every transition from or to them is missing.", "The lowest plasmon is taken as the first energy at which ε₁ rises through zero with an ε₂ under 2, or under 5 if that zero is sharp. The strongest peak of energy loss can lie far higher. Over 8 eV ε₁ often grazes zero, so the plasmon can be many eV wide, and another zero could have counted. Its energy hasn't been tested against measurement.", "The remaining notes are on the crystal's structure and ground state.", "A real form can lie above another if it is made at high pressure or temperature. DFT can also misrank two forms, as r²SCAN puts rutile above anatase, and hcp Co above bcc.", "Pr is calculated as trivalent, with its 4f electrons held in the core, so their moment and levels are left out. Its PAW file is pslibrary's, regenerated with an added f projector that was set by agreement with VASP."], "values": {"unscreened_plasma_energy_of_free_electrons_eV": 3.84, "least_unscreened_plasma_energy_over_polarisations_eV": 2.61, "polarisation_of_plasmon_and_onset": "along c", "lowest_plasmon_eV": 10.62, "interband_onset_eV": null, "reflectance_percent": {"450 nm": 45, "550 nm": 49, "633 nm": 46, "650 nm": 46}, "permittivity_at_633_nm": {"ε1": 8.0, "ε2": 13}, "dip_in_reflectance": {"wavelength_nm": 460, "reflectance_percent": 45}, "interband_ε2": {"0.5 eV": 38, "0.75 eV": 24, "1 eV": 20, "1.25 eV": 22, "1.5 eV": 14, "2 eV": 14, "3 eV": 15, "5 eV": 8.4}, "colour_CIELAB": {"L*": 75, "a*": -3, "b*": 2, "C*": 4}, "sunlight_absorbed_by_an_opaque_piece_percent": 50, "daylight_through_a_10_nm_film_percent": 28, "width_of_hyperbolic_range_eV": 0.33, "absorption_of_a_small_sphere_in_water_um2_per_um3": {"400 to 700 nm": 12, "700 to 1350 nm": 3.6}, "mean_interband_ε2_from_800_to_2500_nm": 22}, "structure": {"cell": {"a": 3.871, "c": 3.299}, "sites": [["Pr", "1a", 0, 0, 0], ["As", "1d", 0.5, 0.5, 0.5]], "relaxed_in": "r²SCAN+rVV10", "starting_structure": "a calculated one from the Materials Project"}, "ground_state": {"method": "r²SCAN+rVV10", "program": "our DFT code", "energy_above_hull_meV_per_atom": 484, "magnetic_order_without_4f_moments": "none"}, "notes_on_the_results": {"notes": ["The free electrons' plasma energy is 3.84 eV (2.6 across c and 5.5 along c). The plasmon is given for light polarised along c, where the crystal conducts best. With the transitions between bands, the lowest plasmon lies at 10.62 eV, where that polarisation's ε₁ rises through zero and ε₂, with the free electrons' part, is 1.1.", "Up to 8 eV, the mean ε₂ of the transitions between bands has a local peak of 17 at 3.6 eV. For light polarised along c, the ε₂ of the transitions between bands is already over 1 at 0.3 eV, the lowest energy that is looked at, so no onset is given. A clear window, in which it stays under 1 just above the plasmon, is looked for only where the plasmon lies under 5 eV.", "At 633 nm, by axis, ε is 14 + 13i across c and −3.3 + 15i along c. Depending on the polarisation, it reflects 42% across c and 54% along c, a contrast of 12 points.", "The absorption of a small sphere of it in water has no strong, clear peak between 0.5 and 5 eV, but rises to 64 μm² per μm³ by 5 eV. The sphere's plasmon needs ε₁ near −3.5 and a small ε₂.", "From 1.40 eV to 1.73 eV the crystal is hyperbolic: ε₁ is negative for one polarisation and positive for another, and in both larger in size than ε₂. The loss matters least at 1.64 eV, where ε is 13 + 11i across c and −19 + 15i along c. Its lower end is set by the negative ε₁, and just beyond it ε is −32 + 32i along c. Its upper end is set by the negative ε₁, and just beyond it ε is −13 + 13i along c.", "The remaining notes are on the crystal's structure and ground state.", "The crystal lies 484 meV per atom above another structure of this formula, a measured one (COD 9008698) in space group Fm-3m."]}, "run_times": {"this_property": ["Our DFT code, r²SCAN+rVV10 single point with independent-particle optics (2 atoms, 1,152 k-points, 576-point k-mesh for the optics, 34 bands, k·p interpolation between the k-points): 17 s on 4 vCPUs (Intel Xeon)."]}}